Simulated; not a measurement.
{"formula": "As2SeS2", "space_group": "P2_1/c", "property": "point defect", "of": {"defect": "Ge on As's site", "site": ["As", "4e", 0.2881, 0.673, 0.9833]}, "method": {"name": "DD-RSH-CAM supercell at one k-point, with the atoms held where r²SCAN+rVV10 left them after a search in PBEsol, and corrected for its size", "program": "VASP 6.6.1, with our DFT code for the band gap and the permittivities, and pydefect 0.10.1 for the correction", "known_error": "Seventeen donors' levels were 0.19 eV from measured ones on average, but the six deeper than 0.1 eV were 0.4 off and the worst 1.7."}, "notes": ["VASP then ran DD-RSH-CAM on four of the defect's structures and on the perfect cell, with the atoms held. Those are the states that were stable in r²SCAN or might become so, and the hybrid hasn't tested any other charge. The valence-band top is the perfect cell's highest level, moved by r²SCAN's step from its k-point to the true top, and the gap of 2.0 eV is DD-RSH-CAM's by our DFT code. DD-RSH-CAM's share of exact exchange falls from 100% at short range to 12% at long range, which is the inverse of the crystal's electronic permittivity, and is half way between at 0.4 Å.", "Only the nearest neighbours are listed, so longer bonds may be left out.", "The remaining notes are on the crystal's structure and ground state.", "The gap in r²SCAN+rVV10 is typically 20 to 30% too narrow, by our tests."], "caution": "Some of these results are doubtful; see the notes after them.", "structure": {"cell": {"a": 4.483, "b": 9.458, "c": 11.921, "beta": 107.48}, "sites": [["As", "4e", 0.053, 0.1288, 0.2785], ["As", "4e", 0.2881, 0.673, 0.9833], ["Se", "4e", 0.1802, 0.0825, 0.6633], ["S", "4e", 0.0602, 0.7044, 0.5987], ["S", "4e", 0.3688, 0.6313, 0.3831]], "relaxed_in": "r²SCAN+rVV10", "starting_structure": "a calculated one from the Alexandria database"}, "values": {"host_band_gap_eV": 1.96, "stable_charges": [1, 0, -1], "transition_levels": [{"charges": "+1/0", "above_valence_band_eV": 0.55, "below_conduction_band_eV": 1.41}, {"charges": "0/-1", "above_valence_band_eV": 0.9, "below_conduction_band_eV": 1.06}]}, "ground_state": {"method": "r²SCAN+rVV10", "program": "our DFT code", "energy_above_hull_meV_per_atom": 20, "magnetic_order": "none"}, "notes_on_the_results": {"notes": ["Charges from +1 to −1 were calculated, in a supercell of 60 atoms whose images lie 9.5 Å apart. There, at one mean-value k-point, away from Γ, VASP relaxed ten defect structures with PBEsol, and then, with r²SCAN+rVV10, the best at each charge that the defect held. A relaxation stops, often at its first step in the second functional, once it is predicted to gain under 4 meV more in the first or 8 meV in the second, and that gain is counted. One that runs out of steps may have up to 50 meV left. The size correction (after Kumagai and Oba) uses a static permittivity of 7.8 to 15.4 by axis. Of two sites it is on the one that is lowest at a charge of −1, by 0.08 eV in PBEsol. Its other charges were started only there, and on another site its levels may differ.", "As the Fermi level rises through the gap, the defect's charge goes from +1 to 0, then −1. (+1/0) lies 0.55 eV above the valence-band top and 1.41 eV below the conduction-band bottom. (0/−1) lies 0.90 eV above the valence-band top and 1.06 eV below the conduction-band bottom.", "Counting from the valence-band top, the study from r²SCAN+rVV10's energies, in HSE06's gap of 1.8 eV, has (+1/0) at 0.34 eV; (0/−1) at 0.73 eV. That puts (+1/0) 1.45 eV and (0/−1) 1.06 eV below HSE06's conduction-band bottom.", "At a charge of −1, it has 2 S at 2.36 to 2.38 Å and 1 Se at 2.55 Å, where As had 2 S at 2.26 to 2.29 Å and 1 Se at 2.45 Å. At a charge of 0, with one unpaired electron and 68% of the atoms' spin on one Ge, one S and one Se, it has 2 S at 2.26 to 2.29 Å and 1 Se at 2.43 Å, where As had 2 S at 2.26 to 2.29 Å and 1 Se at 2.45 Å. At a charge of +1, it has 2 S at 2.20 to 2.26 Å and 2 Se at 2.37 to 2.55 Å, where As had 2 S at 2.26 to 2.29 Å and 1 Se at 2.45 Å, and lies 0.8 Å off the site, and one Se atom has moved 0.8 Å towards the defect's site.", "The remaining notes are on the crystal's structure and ground state.", "The crystal lies 20 meV per atom above another structure of this formula, one from our own calculations in space group P2_1/c too but with its atoms arranged differently."]}, "run_times": {"this_property": ["Our DFT code, r²SCAN DFPT permittivity and Born charges with their ground state (20 atoms, 48 k-points, further k-points of its own for the field's response): 6 s on one H100 GPU.", "Our DFT code, RPA@r²SCAN dielectric matrix at one q-point with its ground state (20 atoms, 2 k-points, 2,011 empty bands, 150 eV screening cutoff): 66 s on 16 vCPUs (AMD EPYC).", "Our DFT code, DD-RSH-CAM single point (20 atoms, 45 k-points): 4.0 min on 32 vCPUs (AMD EPYC).", "Our DFT code, DD-RSH-CAM's screened stand-in single point with band energies (20 atoms, 45 k-points, bands at 2 k-points): 4.7 min on 32 vCPUs (AMD EPYC).", "Our DFT code, r²SCAN single point, 2 runs (20 atoms): 12 s (20 k-points) and 32 s (84 k-points) on 4 vCPUs (Intel Xeon 6975P-C).", "Our DFT code, r²SCAN single point with band energies, 2 runs (20 atoms, 20 k-points): 24 s (bands at 19 k-points) and 32 s (bands at 63 k-points) on 4 vCPUs.", "Our DFT code, r²SCAN single point with band energies (20 atoms, 48 k-points, bands at 4 k-points): 7 s on 16 vCPUs (AMD EPYC).", "Our DFT code, HSE06 single point with band energies (20 atoms, 45 k-points, bands at 2 k-points): 4.6 min on 32 vCPUs (AMD EPYC).", "Our DFT code, r²SCAN DFPT Γ-point phonons, permittivity and Born charges with their ground state (20 atoms, 48 k-points, further k-points of its own for the field's response): 8 s on one H100 GPU.", "pydefect, finite-size charge corrections, 18 runs: 2 to 3 s each on 4 vCPUs, summing to 38 s.", "Its runs, timed or not, include those on the perfect crystal, and the semilocal search for the defect's structures."]}}